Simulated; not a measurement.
{"formula": "C14H14N8NiO2", "space_group": "P2_1/c", "property": "orbital make-up of the electronic states", "method": {"name": "r²SCAN+rVV10, with Löwdin's projections of the states", "program": "our DFT code", "known_error": "In our tests on 61 crystals, our DFT code and VASP agreed within 0.05 eV on a centre and 1 point on a share nine times in ten, but another choice of orbitals often changes a share by 10 to 60% of itself, and typically moves a centre by 0.1 eV, or by 0.3 for an early metal's d and 0.7 for a metal's p."}, "notes": ["Our DFT code projects the states on free atoms' orbitals, made orthogonal by Löwdin's method, and our own script averages over energy, so counts and shares are approximate.", "A shell's centre is the mean energy of the middle 80% of its filled states, over all its element's atoms, and its marks are the means around their 10% and 90% points. Its count includes its share of the bonds, so a formally empty shell has one too.", "What a shell has below the lowest energy that is counted, as in the 2s bands of N, O and F, is left out, so its count can be short.", "Energies are from the valence-band top, and states are counted down to −12 eV. A shell may have gaps between its marks, so its centre is a mean and needn't be a level. Weight in a distant band can pull a mark far out, and the centre too.", "The shares of the highest filled and the lowest empty state are means over any states that are degenerate with them. Those within 0.3 eV can differ, since a flatter band nearby can outweigh that state.", "The rest of the states lies in shells that aren't named, such as most elements' outer s, or in no orbital, as between the atoms. Most metals' empty p shells aren't projected on, so their neighbours' counts and shares take in part of that weight.", "The remaining notes are on the crystal's structure and ground state.", "r²SCAN makes azides too stable beside N₂. So an azide can seem stable though the real one would release energy by giving off N₂.", "Without a U, the gap in r²SCAN+rVV10 of a compound with moments on an open d shell can be several times too narrow.", "r²SCAN+rVV10 can choose the wrong magnetic order, or give one to a crystal that really has none."], "caution": "The crystal's structure or ground state is in some doubt; see the notes after the results.", "structure": {"cell": {"a": 11.571, "b": 8.268, "c": 7.712, "beta": 93.9}, "sites": [["Ni", "2a", 0, 0, 0], ["C", "4e", 0.1226, 0.181, 0.5219], ["C", "4e", 0.203, 0.0642, 0.4844], ["C", "4e", 0.2409, 0.115, 0.9366], ["C", "4e", 0.3059, 0.1113, 0.4163], ["C", "4e", 0.326, 0.2234, 0.8957], ["C", "4e", 0.3715, 0.685, 0.904], ["C", "4e", 0.3921, 0.5108, 0.8628], ["O", "4e", 0.4752, 0.0322, 0.2851], ["N", "4e", 0.0507, 0.5985, 0.2729], ["N", "4e", 0.079, 0.7213, 0.2133], ["N", "4e", 0.1099, 0.6606, 0.6444], ["N", "4e", 0.1391, 0.1614, 0.9947], ["H", "4e", 0.0417, 0.1461, 0.5736], ["H", "4e", 0.1832, 0.5618, 1.0047], ["H", "4e", 0.2522, -0.014, 0.9211], ["H", "4e", 0.291, 0.7235, 0.833], ["H", "4e", 0.3599, 0.7011, 0.0423], ["H", "4e", 0.4055, 0.1796, 0.8457], ["H", "4e", 0.4431, 0.7412, 0.3651]], "relaxed_in": "r²SCAN+rVV10", "starting_structure": "a measured one from the Crystallography Open Database"}, "values": {"filled_shells": {"Ni 3d": {"electrons_per_atom": 8.3, "centre_eV": -1.8, "lower_mark_eV": -4.6, "upper_mark_eV": -0.4}, "C 2p": {"electrons_per_atom": 2.6, "centre_eV": -5.5, "lower_mark_eV": -9.1, "upper_mark_eV": -2.1}, "O 2p": {"electrons_per_atom": 4.5, "centre_eV": -4.07, "lower_mark_eV": -7.4, "upper_mark_eV": -1.2}, "N 2p": {"electrons_per_atom": 3.3, "centre_eV": -4.98, "lower_mark_eV": -8.3, "upper_mark_eV": -0.7}, "H 1s": {"electrons_per_atom": 0.7, "centre_eV": -6.05, "lower_mark_eV": -9.7, "upper_mark_eV": -4.0}}, "shares_within_0.3_eV_of_the_valence_band_top_percent": {"N 2p": 64, "Ni 3d": 27, "C 2p": 3, "H 1s": 1, "the rest": 5}, "shares_within_0.3_eV_of_the_conduction_band_bottom_percent": {"C 2p": 61, "N 2p": 17, "O 2p": 15, "H 1s": 2, "Ni 3d": 1, "the rest": 3}, "shares_of_the_highest_filled_state_percent": {"N 2p": 79, "Ni 3d": 17, "C 2p": 1, "the rest": 3}, "shares_of_the_lowest_empty_state_percent": {"C 2p": 63, "N 2p": 18, "O 2p": 14, "H 1s": 3, "the rest": 3}, "other_spins_edge_below_the_valence_band_top_eV": 0.3, "other_spins_edge_above_the_conduction_band_bottom_eV": 0.02, "top_and_bottom_have_opposite_spins": false}, "ground_state": {"method": "r²SCAN+rVV10", "program": "our DFT code", "energy_above_hull_meV_per_atom": 283, "magnetic_order": "ferromagnetic", "kind_of_order_is_decided_in_this_method": false}, "notes_on_the_results": {"notes": ["The remaining notes are on the crystal's structure and ground state.", "Its volume ends 7% smaller than in the measured structure from which it began. The calculation leaves out thermal and zero-point expansion.", "The magnetic order is undecided, since the lowest states are too close to rank with confidence."]}, "run_times": {"this_property": ["Our DFT code, r²SCAN+rVV10 single point with density of states (78 atoms, 36 k-points, 280-point k-mesh for the density of states, spin-polarised): 5.2 min on 16 vCPUs (AMD EPYC)."]}}